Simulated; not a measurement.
{"formula": "Tl3Sr2USe6", "space_group": "C2/m", "property": "refractive index and optical absorption", "method": {"name": "r²SCAN+rVV10 by independent particles, moved to HSE06's gap, without excitons, local fields, phonons or spin–orbit coupling", "program": "dft", "known_error": "We have no test on magnets, and in our tests on 54 other crystals with direct gaps over 1.2 eV, it missed the refractive index measured below the gap by 3% on average."}, "notes": ["In a magnet one shift for all transitions is crude, and those within an ion's own shell, which colour many such crystals, are missing. With Tl and uranium, spin–orbit coupling could lower the edge by anything from almost nothing to about 1.2 eV, and no value from this spectrum is corrected for that. If p, d or f levels of Tl and uranium form a band edge, spin–orbit coupling mixes them, which can brighten a weak or forbidden transition, though not one that parity forbids, and can shrink the spread between polarisations. r²SCAN+rVV10 misplaces the f levels of uranium, so the transitions from or to them are unreliable.", "Spin–orbit coupling, which is left out, splits a partly filled f shell, and may change the gap and this spectrum markedly.", "The onsets share the error of HSE06's gap. We have no test on such magnets, and in our tests on four magnetic dioxides of actinides HSE06 missed the measured gap by 0.3 eV on average.", "The remaining notes are on the crystal's structure and ground state.", "A partly filled 5f shell has several states in r²SCAN, and a calculation can end in one that is up to 0.1 eV per atom above the lowest, with another gap and another ranking of the magnetic orders.", "The ground state's moments on uranium are the spins alone, without the orbital moments that spin–orbit coupling brings. The real moments on uranium, and their order, may be quite different, or they may vanish.", "r²SCAN puts the filled 5f levels of uranium too high and the empty ones too low, so the real gap may be much wider than r²SCAN's.", "r²SCAN+rVV10 can choose the wrong magnetic order, or give one to a crystal that really has none."], "caution": "Some of these results are doubtful; see the notes after them.", "values": {"refractive_index_at_long_wavelengths": 2.66, "electronic_permittivity": 7.08, "refractive_index_at_589_nm": 3.14, "refractive_index_at_589_nm_by_polarisation": {"at 21° from a": 3.05, "at 19° from b": 3.09, "at 28° from c": 3.29}, "birefringence_at_long_wavelengths": 0.139, "birefringence_at_589_nm": 0.244, "abbe_number": null, "onset_of_direct_absorption_at_1_per_μm_eV": 1.97, "onset_above_band_gap_eV": 0.24, "onset_of_direct_absorption_at_10_per_μm_eV": 2.58, "direct_absorption_at_589_nm_per_μm": 2.7, "efficiency_of_an_ideal_solar_cell_0.5_μm_thick_by_direct_absorption_percent": 20.9}, "structure": {"cell": {"a": 7.541, "b": 12.972, "c": 7.931, "beta": 108.09}, "sites": [["Tl", "2a", 0, 0, 0], ["Tl", "4g", 0, 0.3299, 0], ["Sr", "4h", 0, 0.1656, 0.5], ["U", "2d", 0, 0.5, 0.5], ["Se", "4i", 0.2734, 0, 0.721], ["Se", "8j", 0.2205, 0.35, 0.7107]], "relaxed_in": "r²SCAN+rVV10", "starting_structure": "a calculated one from the Alexandria database"}, "ground_state": {"method": "r²SCAN+rVV10", "program": "dft", "energy_above_hull_meV_per_atom": 0, "magnetic_order": "antiferromagnetic"}, "notes_on_the_results": {"notes": ["Every transition is moved up by 0.57 eV, which makes the least direct gap 1.85 eV, as in HSE06. The band gap in HSE06 is 1.73 eV, and without phonons nothing is absorbed between the two.", "The transition across r²SCAN+rVV10's least direct gap is forbidden or nearly so: its Kane energy 2|p|²/m is under 0.01 eV. The first transition at that point whose mean Kane energy is 1 eV or more lies 1.62 eV higher.", "Some polarisation reaches 1 per μm at 1.87 eV, and at 2.07 eV all of them do, a spread of 0.20 eV. The first polarisation lies at 17° from c and the last at 22° from b, 88° apart.", "Up to 9 eV, the mean ε₂, smoothed by 0.1 eV, has a peak of 13 at 4.8 eV.", "Light of 589 nm lies above the direct gap, so the index there is the real part of a complex one, which we haven't tested and which can change fast with the wavelength. The mean index rises by 0.1683 from 656 to 486 nm, for an Abbe number of 12.8, which doesn't count, since the crystal absorbs at or near those wavelengths.", "Sunlight (AM1.5G) offers 21.7 mA/cm² above the band gap of 1.73 eV, of which a film 500 nm thick on a mirror, with no reflection at its front, absorbs 16.0 by direct transitions. With only the radiative loss of a perfect absorber with that gap, a film's efficiency would be 20.9%."]}, "run_times": {"this_property": ["HSE06 single point with band energies, 2 runs (24 atoms, 12 k-points, bands at 8 k-points, spin-polarised): 19 to 20 min each on 32 vCPUs.", "PBEsol+U single point, 2 runs (24 atoms, 4 k-points, spin-polarised): 27 to 83 s each on 4 vCPUs.", "PBEsol+U search for the lowest filling of the orbitals (24 atoms, 4 k-points, spin-polarised, light settings): 45 s on 4 vCPUs (AMD EPYC).", "r²SCAN+rVV10 single point with independent-particle optics, 2 runs (24 atoms, 64 k-points, spin-polarised): 1.9 min (1 k-point for the optics, 82 empty bands) and 1.8 h (172 empty bands, k·p interpolation between the k-points) on 16 vCPUs (AMD EPYC).", "Together these used 51 vCPU-hours."]}}